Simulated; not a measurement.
{"formula": "RbNa4Cu3F12", "space_group": "Im-3", "property": "a calculation that gave no result", "of": {"calculation": "magnetocrystalline anisotropy", "settings": {"functional": "r2SCAN", "self-consistent": false}}, "method": {"name": "magnetocrystalline anisotropy, for the crystal as relaxed in r²SCAN", "program": "dft"}, "notes": ["The remaining notes are on the crystal's structure and ground state.", "Without a U, r²SCAN can turn an insulating oxide or halide with moments into a metal.", "r²SCAN can give a metal moments that are too large, or that the real one lacks, and can choose the wrong order."], "caution": "The crystal's structure or ground state is in some doubt; see the notes after the results.", "structure": {"cell": {"a": 8.071}, "sites": [["Rb", "2a", 0, 0, 0], ["Na", "8c", 0.25, 0.25, 0.25], ["Cu", "6b", 0, 0.5, 0.5], ["F", "24g", 0, 0.1585, 0.3362]], "relaxed_in": "r²SCAN", "starting_structure": "a calculated one from the Alexandria database"}, "ground_state": {"method": "r²SCAN", "program": "dft", "energy_above_hull_meV_per_atom": 45, "magnetic_order": "ferromagnetic", "kind_of_order_is_decided_in_this_method": false}, "notes_on_the_results": {"notes": ["No orbital moments are given, since the spins' response to spin–orbit coupling could not be solved. By its cubic symmetry the crystal has no anisotropy of second order.", "The remaining notes are on the crystal's structure and ground state.", "The magnetic order is undecided, since the lowest states are too close to rank with confidence.", "The ground state's Fermi level lies less than 0.1 eV above a gap of about 0.8 eV, with 2 electrons between them for every 20 atoms, and less than 0.1 eV below a gap of about 1.7 eV, with 1 hole between them for every 20 atoms. A functional without exact exchange, or a high symmetry, can spread out a carrier that the real crystal traps."]}, "run_times": {"this_calculation": ["r²SCAN single point with force-theorem magnetic anisotropy, stopped by an error (20 atoms, 6×6×6 k-mesh, spin-polarised): 56 s on 16 vCPUs (Intel Xeon)."]}}